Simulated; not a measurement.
{"property": "binding of a point defect to a dislocation", "host": "InP", "host_structure": "zinc-blende", "dislocation": "perfect screw dislocation", "burgers_vector": "1/2⟨110⟩, 4.18 Å long", "line": "⟨110⟩", "form": "glide set, reconstructed with a double period, which in r²SCAN lies 0.01 eV/Å above the lowest form found", "defect": "Ga in place of P", "series": ["Substitutes for P, and its vacancy, at the perfect screw dislocation (glide set) in InP, by defect", "Ga in place of P at the dislocations of InP, by dislocation"], "definition": "The defect's energy in the perfect crystal less that at its best place found at the core, each over the same cell without it, so that a positive value means attraction. The defect is defined by the atoms added and removed, and may take any shape. The main value has the Fermi level at the middle of each method's own gap, and on each side the charge that HSE06 makes stable there, among those found. The cores' own bands keep their filling.", "cell": "A periodic cell of 576 atoms, 16.7 Å long along the line, has two straight dislocations of opposite sign. Each lies 20 Å from the nearest other, and the cell was strained to cancel its mean stress, except along the line. They were begun undissociated, and the cell is too small for widely split partials. One dislocation takes the defect.", "method": "Plane-wave PAW DFT in our DFT code, at 0 K, with no vibrations or spin–orbit coupling. Every run has a cutoff of 330 eV (the middle of its fade, and below the program's default for many elements) and Gaussian smearing of 0.01 eV. r²SCAN relaxed the structures, at its own lattice. The values in HSE06 and a dielectric-dependent r²SCAN hybrid (10.3% exact exchange, which is 1/ε∞ in r²SCAN) are single points on those. Each supercell's energy follows our DFT code's search for lower electronic states, magnetic ones included. The reference is a perfect supercell of 576 atoms with the same length along the line. Forces are under 0.02 eV/Å, at the k-point (¼, ¼, ¼). Charged cells have Kumagai and Oba's correction, with r²SCAN's static permittivity (a mean of 12.7), and the two cells are aligned by the potential at the atoms farthest from the cores. A charge counts only where our own test finds its carriers bound to the defect, and not spread through the cell or along a core. A carrier that only a hybrid's own relaxation would trap is missed.", "search": "At the core the learned potential PET-MAD made 62 relaxations, from unlike sites and from random leaps. At each charge of the main search another learned potential relaxed 42 starts. DFT relaxed 22 structures: the lowest of those and some sites picked for their strain or bonding, and at other charges its own lowest and some with a bond opened. The perfect crystal was searched likewise, with 11 in DFT.", "known_errors": "This kind of calculation missed its small check against measurements. In Si, r²SCAN binds neutral O 44% and neutral B 90% more strongly than measured, and neutral Au 53% more weakly, though measurements average over sites. A weaker check of sites, mostly against images of nitride alloys, passed with 9 of 10: in eight cases in GaN, AlN and diamond (four from one experiment) r²SCAN puts the solute on the observed side of the core, as its size alone would, and in GaN it picks the dislocation that gathers more Al, but not the one that gathers more Mg. Binding energies in other hosts, and the charge levels, are unchecked. In 15 repeats, a cell with 1.8 times the atoms changed r²SCAN's binding by 0.025 eV (3%) on average, and by up to 0.08 eV (20%) for a charged dopant in GaAs. In 5, a longer line changed it by 0.016 eV (1%) on average. In 29 random cases, two searches from different seeds, one twice as wide and neither with exchanges of atoms, gave main values within 0.05 eV in 25. For a vacancy and an interstitial in SiC they differed by 0.6 and 0.7 eV (19 and 66%). In 6 cases the energy at some charge differed by over 0.1 eV, so the other charges and the levels are less sure. On 67 bindings in 14 semiconductors, r²SCAN in VASP differed by 0.024 eV (2%) on average, and at most by 0.18 eV (43%), for Cu in InP. That leaves out five in which VASP ended in another spin state, and those in which it gave no value. In 58 tests of r²SCAN, PBEsol and RPBE on small cells, these settings gave forces within 0.5% of those at 600 eV with the default cores.", "charge": {"at_the_core": 0, "in_the_perfect_crystal": 0}, "binding_energy_eV": {"r²SCAN": 1.71, "HSE06": 1.88, "dielectric-dependent r²SCAN hybrid": 1.77}, "agreement": "All find attraction. They span 0.17 eV, or 10% of their mean size.", "by_charge": {"+2": {"r²SCAN at the core": "1 P + 2 In at 2.33–2.58 Å, 0.0 μB, but not stable while the clean core is neutral, so the core itself may hold these carriers", "r²SCAN in the perfect crystal": "4 In at 2.59–2.95 Å, 0.0 μB, and metastable, as freeing carriers to a band gains 0.26 eV"}, "+1": {"r²SCAN at the core": "1 P + 2 In at 2.34–2.91 Å, 1.0 μB, but not stable while the clean core is neutral, so the core itself may hold these carriers", "r²SCAN in the perfect crystal": "4 In at 2.71 Å, 3.0 μB"}, "0": {"r²SCAN at the core": "1 P + 3 In at 2.36–2.89 Å, 0.0 μB", "r²SCAN in the perfect crystal": "4 In at 2.62–2.65 Å, 2.0 μB", "binding_eV": {"r²SCAN": 1.71, "HSE06": 1.88}}, "−1": {"r²SCAN at the core": "1 P + 3 In at 2.39–2.69 Å, 1.0 μB", "r²SCAN in the perfect crystal": "4 In at 2.56–2.58 Å, 1.0 μB", "binding_eV": {"r²SCAN": 1.39, "HSE06": 1.49}}, "−2": {"r²SCAN at the core": "1 P + 3 In at 2.40–2.63 Å, 0.0 μB, but not stable while the clean core is neutral, so the core itself may hold these carriers", "r²SCAN in the perfect crystal": "4 In at 2.51–2.52 Å, 0.0 μB"}}, "charge_levels": {"about": "Transitions between the charges that count, in eV above the perfect crystal's valence edge, so with no shallow, hydrogen-like ones. HSE06 has only the charges that r²SCAN makes stable in or near its gap, at the core or in the crystal. The core's are given only within the window in which the clean core stays neutral, as judged by the clean array's bands and by opening a bond to trap two carriers.", "r²SCAN": {"crystal's_gap": 1.03, "in_the_perfect_crystal": {"+1/0": 0.26, "0/−1": 0.54, "−1/−2": 0.87}, "window": [0.25, 0.93], "at_the_core": {"0/−1": 0.86}, "binding_eV_with_the_Fermi_level_at_the_window's_ends": [1.69, 1.33]}, "HSE06": {"crystal's_gap": 1.36, "in_the_perfect_crystal": {"+1/0": 0.52, "0/−1": 0.77, "−1/−2": 1.09}, "window": [0.55, 1.25], "at_the_core": {"0/−1": 1.16}, "binding_eV_with_the_Fermi_level_at_the_window's_ends": [1.88, 1.33]}}, "by_place": {"about": "r²SCAN's binding at each unlike place that it relaxed, with the charge 0 there and in the perfect crystal.", "columns": ["x from the core's middle (Å)", "y", "the clean site's volume (% over the crystal's)", "nearest atoms", "binding (eV)"], "rows": [[0.5, -0.4, -3.9, "1 P + 3 In at 2.36–2.89 Å, with 0 μB, for 2 in the crystal", 1.71], [0.5, -0.3, -4.1, "1 P + 3 In at 2.36–2.88 Å, with 0 μB, for 2 in the crystal", 1.63], [0.4, -0.3, -3.9, "1 P + 3 In at 2.38–2.65 Å, with 0 μB, for 2 in the crystal", 1.35], [-1.2, 3.2, 3.9, "4 In at 2.64–2.71 Å, with 0 μB, for 2 in the crystal", 0.75], [3.2, -0.4, -4.2, "1 P + 4 In at 2.52–2.92 Å, with 0 μB, for 2 in the crystal", 0.52], [-10.5, -10.3, 0.0, "4 In at 2.56–2.71 Å, with 0 μB, for 2 in the crystal", -0.02, "between the dislocations"]]}, "structures_in_r²SCAN": {"about": "Of the main states. Atoms are given in Å from the guest, with z along the line, and at the core y normal to {111}. The crystal's nearest neighbours are 2.56 Å apart. A Löwdin charge depends on its basis, and suits only a comparison of the two places.", "clean_core": {"period_ang": 8.35, "in_8.35_ang_of_line": {"rings_of_3_4_5_or_7_atoms": {"5": 4, "7": 8}, "atoms_without_their_four_usual_neighbours": {"In bonded to 1 In and 3 P": 2, "P bonded to 3 In and 1 P": 2}}, "shortest_and_longest_bonds_ang": {"In–P": [2.52, 2.69], "P–P": [2.26, 2.26], "In–In": [2.95, 2.95]}, "least_and_greatest_bond_angle_deg": [90, 128]}, "at_the_core": {"ang_from_the_core's_middle": 0.6, "clean_site's_Voronoi_volume_percent_over_the_crystal's": -3.9, "clean_site's_neighbours": {"In": 3, "P": 1}, "electron's_potential_energy_at_the_clean_site_over_the_far_atoms'_eV": -0.5, "nearest_atoms": "1 P + 3 In at 2.36–2.89 Å", "ang_off_its_site": 0.29, "host_atoms_that_moved_over_0.3_bonds": 0, "Lowdin_charge_e": -0.03, "moment_added_to_the_cell_muB": 0.0, "atoms": ["Ga 0.00 0.00 0.00", "P -0.12 0.11 -2.35", "In -0.27 -2.46 0.72", "In 1.86 1.30 1.67", "In -1.46 1.37 2.08", "P 3.21 0.17 -0.42", "In 2.18 1.14 -2.55", "P 1.03 -3.37 -1.28", "In -0.22 -2.31 -3.28", "P -2.69 -3.13 0.09", "P -3.84 0.35 1.53", "P -1.67 3.71 0.89", "In 3.35 -2.37 -0.91", "P 0.92 -3.09 2.96", "In -1.81 1.35 -3.75", "P 1.96 3.64 -1.86"]}, "in_the_perfect_crystal": {"nearest_atoms": "4 In at 2.62–2.65 Å", "ang_off_its_site": 0.02, "host_atoms_that_moved_over_0.3_bonds": 0, "Lowdin_charge_e": -0.33, "moment_added_to_the_cell_muB": 2.0, "guest's_Hirshfeld_moment_muB": 0.5, "relaxation_volume_from_the_cell's_pressure_ang3": 8.8, "atoms": ["Ga 0.00 0.00 0.00", "In 2.44 0.95 0.11", "In -0.09 -2.62 -0.11", "In -1.29 0.79 -2.17", "In -1.17 0.95 2.18", "P 3.58 0.03 -2.03", "P 1.17 -3.38 2.04", "P -1.22 3.37 -2.08", "P -3.59 0.02 2.08", "P -0.01 -0.01 -4.23", "P 0.01 0.01 4.23", "P 1.20 -3.45 -2.14", "P 3.66 0.02 2.14", "P 2.44 3.49 0.02", "P -2.48 -3.46 -0.02", "P -1.22 3.49 2.12", "P -3.70 -0.02 -2.12"]}}, "run_times": ["r²SCAN relaxation of the host alone in the dipole's cell, with a search for lower electronic states, in our DFT code (576 atoms): 54 s on one H200.", "a search of a defect's sites and shapes, with the learned potential PET-MAD, 2 runs (576 atoms): 171 to 322 s each on 16 vCPUs (AMD EPYC).", "r²SCAN relaxation of the defect in the dipole's cell, with a search for lower electronic states, in our DFT code, 9 runs (576 atoms): 55 to 257 s each on one H100.", "r²SCAN relaxation of the defect in the dipole's cell, with a search for lower electronic states, in our DFT code, 13 runs (576 atoms): 55 to 190 s each on one H200.", "relaxations with a learned potential, and not DFT, 10 runs (576 atoms): 3 to 13 s each on one shared H100.", "r²SCAN relaxation of the host after the guest has left, in the dipole's cell, with a search for lower electronic states, in our DFT code (576 atoms): 69 s on one H100.", "HSE06 single point of the defect in the dipole's cell, with a search for lower electronic states, in our DFT code, 2 runs (576 atoms): 113 s each on one H200.", "HSE06 single point of the host alone in the dipole's cell, with a search for lower electronic states, in our DFT code (576 atoms): 109 s on one H200.", "HSE06 single point of the defect in the dipole's cell, with a search for lower electronic states, in our DFT code, 3 runs (576 atoms): 118 to 126 s each on one H100.", "r²SCAN relaxation of carriers that the clean core traps, in the dipole's cell, with a search for lower electronic states, in our DFT code, 3 runs (576 atoms): 59 to 450 s each on one H200.", "r²SCAN relaxation of carriers that the clean core traps, in the dipole's cell, with a search for lower electronic states, in our DFT code (576 atoms): 65 s on one H100.", "HSE06 single point of carriers that the clean core traps, in the dipole's cell, with a search for lower electronic states, in our DFT code, 2 runs (576 atoms): 107 to 114 s each on one H200.", "dielectric-dependent r²SCAN hybrid single point of the defect in the dipole's cell, with a search for lower electronic states, in our DFT code (576 atoms): 147 s on one H200.", "dielectric-dependent r²SCAN hybrid single point of the host alone in the dipole's cell, with a search for lower electronic states, in our DFT code (576 atoms): 151 s on one H100.", "r²SCAN relaxation of the host alone in the perfect supercell, with a search for lower electronic states, in our DFT code (576 atoms): 46 s on one H100.", "r²SCAN relaxation of the defect in the perfect supercell, with a search for lower electronic states, in our DFT code, 8 runs (576 atoms): 74 to 721 s each on one H200.", "r²SCAN relaxation of the defect in the perfect supercell, with a search for lower electronic states, in our DFT code, 3 runs (576 atoms): 51 to 650 s each on one H100.", "HSE06 single point of the defect in the perfect supercell, with a search for lower electronic states, in our DFT code, 4 runs (576 atoms): 110 to 261 s each on one H200.", "HSE06 single point of the host alone in the perfect supercell, with a search for lower electronic states, in our DFT code (576 atoms): 111 s on one H200.", "HSE06 single point of the defect in the perfect supercell, with a search for lower electronic states, in our DFT code (576 atoms): 135 s on one H100.", "dielectric-dependent r²SCAN hybrid single point of the defect in the perfect supercell, with a search for lower electronic states, in our DFT code (576 atoms): 180 s on one H200.", "dielectric-dependent r²SCAN hybrid single point of the host alone in the perfect supercell, with a search for lower electronic states, in our DFT code (576 atoms): 148 s on one H200."]}